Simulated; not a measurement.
{"formula": "Mg3Zn5", "space_group": "Cmmm", "property": "orbital make-up of the electronic states", "method": {"name": "r²SCAN, with Löwdin's projections of the states", "program": "our DFT code", "known_error": "In our tests on 61 crystals, our DFT code and VASP agreed within 0.05 eV on a centre and 1 point on a share nine times in ten, but another choice of orbitals often changes a share by 10 to 60% of itself, and typically moves a centre by 0.1 eV, or by 0.3 for an early metal's d and 0.7 for a metal's p."}, "notes": ["Our DFT code projects the states on free atoms' orbitals, made orthogonal by Löwdin's method, and our own script averages over energy, so counts and shares are approximate.", "A shell's centre is the mean energy of the middle 80% of its filled states, over all its element's atoms, and its marks are the means around their 10% and 90% points. Its count includes its share of the bonds, so a formally empty shell has one too.", "In our tests against measurement (in arXiv:1505.05245 and arXiv:2007.11150), r²SCAN put the d states of Zn and Cd 1.6 to 3.2 eV too high.", "Energies are from the Fermi level, and states are counted down to −17 eV. A shell may have gaps between its marks, so its centre is a mean and needn't be a level. Weight in a distant band can pull a mark far out, and the centre too.", "Densities of states are of both spins, and are converged to about 5%, except beside narrow peaks and in dips. Those at the Fermi level are averaged over about 0.1 eV, so beside a steep edge they take in its tail."], "caution": "Some of these results are doubtful; see the notes after them.", "values": {"filled_shells": {"Zn 3d": {"electrons_per_atom": 10.0, "centre_eV": -7.72, "lower_mark_eV": -8.1, "upper_mark_eV": -7.4}}, "states_at_the_fermi_level_per_eV_per_atom": 0.29, "mean_states_per_eV_per_atom_in_ranges_from_the_fermi_level": {"−1.5 to 0 eV": 0.3, "−0.3 to 0 eV": 0.28, "0 to 0.3 eV": 0.3, "0 to 1.5 eV": 0.31}, "shares_at_the_fermi_level_percent": {"Zn 3d": 1, "the rest": 99}, "states_at_the_fermi_level_per_eV_per_atom_of_its_element": {"Zn 3d": 0.006}}, "structure": {"cell": {"a": 7.585, "b": 8.401, "c": 4.159}, "sites": [["Mg", "2a", 0, 0, 0], ["Mg", "4j", 0, 0.2581, 0.5], ["Zn", "2b", 0.5, 0, 0], ["Zn", "4e", 0.25, 0.25, 0], ["Zn", "4h", 0.252, 0, 0.5]], "relaxed_in": "r²SCAN", "starting_structure": "a calculated one from the Alexandria database"}, "ground_state": {"method": "r²SCAN", "program": "our DFT code", "energy_above_hull_meV_per_atom": 132, "magnetic_order": "none"}, "notes_on_the_results": {"notes": ["Within 1.5 eV of the Fermi level the density of states, per eV and atom and averaged over about 0.1 eV, is highest (0.33) at +0.90 eV. Within 1.5 eV of the Fermi level it is lowest (0.28) at −0.15 eV.", "The rest of the states lies in shells that aren't named, such as most elements' outer s, or in no orbital, as between the atoms. At the Fermi level it is so large that the named shells are a poor description. Most metals' empty p shells aren't projected on, so their neighbours' counts and shares take in part of that weight."]}, "run_times": {"this_property": ["Our DFT code, r²SCAN single point with density of states (8 atoms, 441 k-points, 2,304-point k-mesh for the density of states): 21 s on 16 vCPUs (Intel Xeon)."]}}